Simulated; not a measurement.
{"formula": "Mg2GeSe4", "space_group": "Pnma", "property": "an insulator's quasiparticle gap, as photoemission measures it", "method": {"name": "a repeat of G₀W₀, starting from the crystal as relaxed in r²SCAN", "program": "VASP 6.6.1", "settings": {"start": "r²SCAN"}, "as_run": ["G₀W₀ was repeated only on a coarser k-mesh and with the smaller bases, with no estimate of the repeat's own error. The corrections for finer meshes and for the largest basis are our DFT code's in both results, and are unchecked."], "by_quantity": ["band gap, least direct gap: G₀W₀ from r²SCAN"], "the_first_calculation_in_general": "One step of many-body perturbation theory corrects a starting functional's band edges for screened exchange and correlation. Excitons, phonons and spin–orbit coupling, which usually lower absorption edges, are left out. Started from r²SCAN it averaged 0.1 eV above 24 simple solids' measured gaps, and started from HSE06 0.3, scattering by 0.2. From r²SCAN, shallow filled d levels left gaps too narrow, by 1.4 eV in CuCl and 0.5 in ZnO, probably partly because our basis is incomplete. Our DFT code calculates the quasiparticle levels. Our own scripts extrapolate them in plane waves and k-points, interpolate the corrections onto the crystal's denser bands, and for heavy atoms may estimate spin–orbit coupling from its effect in r²SCAN."}, "caution": "Some of these results are doubtful; see the notes after them.", "values": {"band_gap_by_G₀W₀_from_r²SCAN_in_eV": 3.06, "least_direct_gap_by_G₀W₀_from_r²SCAN_in_eV": 3.2, "excess_of_the_least_direct_gap_over_the_band_gap_by_G₀W₀_from_r²SCAN_in_eV": 0.14}, "structure": {"cell": {"a": 13.503, "b": 7.856, "c": 6.341}, "sites": [["Mg", "4a", 0, 0, 0], ["Mg", "4c", 0.2312, 0.25, 0.4968], ["Ge", "4c", 0.4116, 0.25, 0.9108], ["Se", "4c", 0.0709, 0.25, 0.748], ["Se", "4c", 0.4073, 0.25, 0.2787], ["Se", "8d", 0.168, 0.5157, 0.2458]], "relaxed_in": "r²SCAN", "starting_structure": "a calculated one from the Materials Project"}, "notes_on_the_results": {"notes": ["VASP repeated G₀W₀ from r²SCAN on the ground state's structure, with its own PAW files, on 2 k-points. A band edge lies off that mesh, so the two codes are taken to differ there as they do on it. VASP also repeated the runs that extrapolate the basis, up to a cutoff of 165 eV in the screening, on a coarse mesh. The corrections for finer meshes and higher cutoffs are our DFT code's.", "Band gap by G₀W₀: 3.06 eV with VASP's runs in place of those of our DFT code, against 3.03 from our DFT code alone. The least direct gap is 3.20 eV, against 3.17.", "G₀W₀ was repeated only on a coarser k-mesh and with the smaller bases, with no estimate of the repeat's own error. The corrections for finer meshes and for the largest basis are our DFT code's in both results, and are unchecked."]}, "run_times": {"this_calculation": ["VASP, G₀W₀@r²SCAN quasiparticle energies with their ground state, 3 runs (28 atoms, 2 k-points): from 49 min (1,920 bands, 105 eV screening cutoff) to 88 min (3,540 bands, 165 eV screening cutoff) on 60 vCPUs, summing to 3.2 h."]}}